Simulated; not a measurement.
{"material": "Hf0.5Zr0.5O2 with Ga on 6.25% of the cation sites and compensating vacancies on 1.56% of the O sites, as a (001) film at -2% biaxial strain", "wanted": "its permittivity, stiffness and piezoelectric constants", "series": ["Hf0.5Zr0.5O2 with 2 X on cation sites and 1 anion vacancy, in a cell of 32 formula units, as a (001) film at -2% strain: the element X changes", "Hf0.5Zr0.5O2 with 2 Ga on cation sites and 1 anion vacancy, in a cell of 32 formula units, as a (001) film: the strain changes", "Fluorite oxides with 2 Ga on cation sites and 1 anion vacancy, in a cell of 32 formula units, as a (001) film at -2% strain: the host changes", "Hf0.5Zr0.5O2 with 2n Ga on cation sites and n anion vacancies, in a cell of 32 formula units, as a (001) film at -2% strain: the number n changes"], "method": "Plane-wave PAW DFT in our DFT code, at 0 K, in a neutral periodic cell of 32 formula units, Hf15Zr15Ga2O63, with a smooth cutoff centred at 570 eV (510 in HSE06). Structures were searched with the learned potential PET-MAD, and relaxed on the forces of r²SCAN+rVV10. The cations are in one fixed quasi-random arrangement. Vacancies and guest anions are on the lowest sites that a search of each stress-free phase found. The search for the tetragonal phase leans against forms in which Hf and Zr lose their eighth bond, so such a form can lie lower. The film is a bulk cell with no surfaces, whose plane is held at this strain from the same composition's stress-free polar phase (positive is tensile). It can stretch and shear out of that plane. The other phases are clamped to that plane, each in the lowest of the orientations that fit it best. One that wasn't found may last in an orientation that fits less well. Values in r²SCAN, PBEsol and LDA are each relaxed again in that functional, on its own lattice. Gaps are between the last filled and the first empty level on four k-points that include Γ, after a search for lower electronic states, and HSE06's are on the r²SCAN+rVV10 structures. Optical permittivities and Born charges are by perturbation theory, on k-points that our DFT code refines. The ions' harmonic response, the stiffness and the Berry phases are by finite differences on the k-point (¼, ¼, ¼).", "definitions": "Permittivities are relative and at fixed strain, stiffnesses are at fixed field, and piezoelectric constants are the proper ones. All are those of one domain, with no part from moving walls, hopping defects or a change of phase. Axes 1, 2 and 3 are x, y and z, which lie along or near each cell's a, b and c. In the polar phase a is the long axis, and c points along the polarisation as counted from the fluorite structure. The tetragonal phase has a cell like the fluorite's, and its fourfold axis is that of its largest shift, which is usually a. d33f is along the normal of the film, with the plane across it clamped. A mean is a third of the trace. Stiffnesses are the slopes of the stress in the strained state, and C13 is that of σ3. The effective polar frequency is that at which one vibration with all the Born charges' strength would give the ions' part of the permittivity. The shifts are means along axis 3, for a field or a strain along it, and linearity is tested only there. Coordinations are Hoppe's effective ones.", "known_errors": ["Mean errors of r²SCAN+rVV10 against measurements at room temperature, with marks that were set beforehand: monoclinic and polar fluorites' static permittivity, 17% on 4 values (mark 25%); bulk yttria-stabilised zirconia's static permittivity, 21% on 4 values (mark 20%) and 44% on 1 change with doping, which misses; doped tetragonal and cubic films' static permittivity, 41% on 6 values (mark 25%), which misses; yttria-stabilised zirconia's optical permittivity, 9% on 1 value (mark 10%).", "For HfO2 and its alloys alone, the sizes were off by these amounts: static permittivity −31 to +145% (8 values).", "For ZrO2 and its alloys alone, the sizes were off by these amounts: static permittivity −11 to +27% (6 values); optical permittivity +9% (1 value).", "Laboratories differ by up to about half on these permittivities. Stiffnesses, piezoelectric constants, strained films and uncompensated vacancies weren't checked against measurements.", "Against denser k-meshes, in one or two doped cells, the semilocal permittivities, stiffnesses and e33 moved by 0.2% at most, and the shears' e by under 2%, but the one k-point splits tetragonal HfO2's two equal principal values by up to 6%.", "In 16 polar cells VASP, along our DFT code's patterns of shifts, differed on average by 2.9% in the ions' part of ε33, 3.7% in e33 and 0.6% in C33.", "In 3 doped hafnias, the standard deviation between two or three quasi-random arrangements was 0 to 2% in the monoclinic phase's mean static permittivity, 1 to 5% in the polar one's, 18 to 39% in the tetragonal one's and 7 to 43% in e33.", "In 5 doped zirconias, the standard deviation between two or three quasi-random arrangements was 0 to 1% in the monoclinic phase's mean static permittivity, 1 to 10% in the polar one's, 2 to 7% in the tetragonal one's and 3 to 32% in e33."], "doubts": ["Some of these results are doubtful; see the notes after them."], "phases": {"polar orthorhombic (Pca2₁)": {"mean_static_permittivity": {"r²SCAN+rVV10": 23.0, "r²SCAN": 23.5, "PBEsol": 24.5, "LDA": 23.3}, "static_permittivity_normal_to_the_film": {"r²SCAN+rVV10": 27.2, "r²SCAN": 27.7, "PBEsol": 28.8, "LDA": 27.4}, "static_permittivity_11_22_33": {"r²SCAN+rVV10": [19.2, 22.6, 27.2], "r²SCAN": [19.6, 23.3, 27.7], "PBEsol": [20.3, 24.4, 28.8], "LDA": [19.3, 23.3, 27.4]}, "mean_optical_permittivity": {"r²SCAN+rVV10": 4.85, "r²SCAN": 4.83, "PBEsol": 5.28, "LDA": 5.28}, "e33_C_per_m2": {"r²SCAN+rVV10": -0.47, "r²SCAN": -0.36, "PBEsol": -0.34, "LDA": -0.55}, "e31_C_per_m2": {"r²SCAN+rVV10": -0.47, "r²SCAN": -0.71, "PBEsol": -0.22, "LDA": -0.04}, "e32_C_per_m2": {"r²SCAN+rVV10": -1.62, "r²SCAN": -1.6, "PBEsol": -1.57, "LDA": -1.47}, "e15_C_per_m2": {"r²SCAN+rVV10": 0.04, "r²SCAN": -0.01, "PBEsol": 0.07, "LDA": 0.11}, "e24_C_per_m2": {"r²SCAN+rVV10": 0.97, "r²SCAN": 0.97, "PBEsol": 1.04, "LDA": 1.06}, "d33f_pm_per_V": {"r²SCAN+rVV10": -1.1, "r²SCAN": -0.84, "PBEsol": -0.82, "LDA": -1.27}, "C11_C22_C33_GPa": {"r²SCAN+rVV10": [416, 410, 429], "r²SCAN": [400, 407, 426], "PBEsol": [396, 393, 412], "LDA": [430, 417, 436]}, "C23_C13_C12_GPa": {"r²SCAN+rVV10": [155, 128, 192], "r²SCAN": [152, 119, 182], "PBEsol": [151, 125, 188], "LDA": [161, 142, 205]}, "C44_C55_C66_GPa": {"r²SCAN+rVV10": [80, 82, 128], "r²SCAN": [78, 78, 123], "PBEsol": [72, 76, 120], "LDA": [78, 83, 129]}, "gap_eV": {"r²SCAN+rVV10": 4.13, "r²SCAN": 4.15, "PBEsol": 3.66, "LDA": 3.69, "HSE06": 5.27}, "lattice_constants_A": {"r²SCAN+rVV10": [5.139, 4.926, 5.125], "r²SCAN": [5.158, 4.937, 5.136], "PBEsol": [5.131, 4.923, 5.12], "LDA": [5.082, 4.886, 5.081]}, "what_explains_them_in_r²SCAN+rVV10": {"angles_deg": [90.2, 90.3, 90.0], "volume_per_cation_site_A3": 32.43, "density_g_per_cm3": 8.309, "by_element": {"Ga": {"coordination": 5.3, "bond_A": 1.968, "bader_charge_e": 2.02, "mean_born_charge_e": 3.52, "shift_against_O_pm_per_MV_per_cm": 0.75, "shift_against_O_pm_per_percent_of_strain": -1.3}, "Hf": {"coordination": 6.7, "bond_A": 2.115, "bader_charge_e": 2.72, "mean_born_charge_e": 5.21, "shift_against_O_pm_per_MV_per_cm": 0.89, "shift_against_O_pm_per_percent_of_strain": -0.46}, "Zr": {"coordination": 6.6, "bond_A": 2.123, "bader_charge_e": 2.68, "mean_born_charge_e": 5.3, "shift_against_O_pm_per_MV_per_cm": 0.96, "shift_against_O_pm_per_percent_of_strain": -0.56}, "O": {"coordination": 3.4, "bond_A": 2.109, "bader_charge_e": -1.35, "mean_born_charge_e": -2.62}}, "mean_stress_in_the_plane_GPa": -9.5, "anions'_mean_polar_shift_A": 0.262, "vacancies'_and_guest_anions'_sites": [{"what": "anion vacancy", "bonded_sites": ["Ga", "Zr", "Zr"], "nearest_dopant_A": 2.1}], "effective_polar_frequency_per_cm": 308, "ions'_part_of_the_permittivity_33": {"linear": 22.3, "between fields of ±1 MV/cm": 22.4}, "with_the_ions_clamped": {"e33_C_per_m2": 0.62, "C33_GPa": 464}, "ions'_part_of_e33_C_per_m2": {"linear": -1.09, "between strains of ±0.5%": -1.09}}}, "tetragonal (P4₂/nmc)": {"orientation": "It has its fourfold axis along the film's normal.", "mean_static_permittivity": {"r²SCAN+rVV10": 33.4, "r²SCAN": 34.4, "PBEsol": 34.3, "LDA": 40.0}, "static_permittivity_normal_to_the_film": {"r²SCAN+rVV10": 18.8, "r²SCAN": 19.0, "PBEsol": 20.2, "LDA": 19.4}, "static_permittivity's_principal_values": {"r²SCAN+rVV10": [18.8, 34.7, 46.7], "r²SCAN": [19.0, 35.2, 48.9], "PBEsol": [20.1, 35.8, 47.1], "LDA": [19.4, 43.7, 57.1]}, "mean_optical_permittivity": {"r²SCAN+rVV10": 4.83, "r²SCAN": 4.8, "PBEsol": 5.26, "LDA": 5.32}, "gap_eV": {"r²SCAN+rVV10": 4.6, "r²SCAN": 4.6, "PBEsol": 4.07, "LDA": 4.09, "HSE06": 5.74}, "lattice_constants_A": {"r²SCAN+rVV10": [5.139, 4.926, 5.217], "r²SCAN": [5.158, 4.937, 5.241], "PBEsol": [5.131, 4.923, 5.205], "LDA": [5.082, 4.886, 5.121]}, "share_of_Hf_and_Zr_with_eight_bonds_of_those_that_vacancies_allow": {"r²SCAN+rVV10": 0.53, "r²SCAN": 0.38, "PBEsol": 0.53, "LDA": 1.0}, "what_explains_them_in_r²SCAN+rVV10": {"angles_deg": [88.6, 90.4, 90.0], "volume_per_cation_site_A3": 33.01, "density_g_per_cm3": 8.164, "by_element": {"Ga": {"coordination": 4.0, "bond_A": 1.868, "bader_charge_e": 1.99, "mean_born_charge_e": 3.29, "shift_against_O_pm_per_MV_per_cm": 0.35}, "Hf": {"coordination": 6.4, "bond_A": 2.116, "bader_charge_e": 2.72, "mean_born_charge_e": 5.2, "shift_against_O_pm_per_MV_per_cm": 0.56}, "Zr": {"coordination": 6.4, "bond_A": 2.134, "bader_charge_e": 2.69, "mean_born_charge_e": 5.34, "shift_against_O_pm_per_MV_per_cm": 0.55}, "O": {"coordination": 3.2, "bond_A": 2.108, "bader_charge_e": -1.35, "mean_born_charge_e": -2.61}}, "mean_stress_in_the_plane_GPa": -3.5, "anions'_mean_tetragonal_shift_along_a_b_c_A": [0.01, 0.03, 0.3], "vacancies'_and_guest_anions'_sites": [{"what": "anion vacancy", "bonded_sites": ["Ga", "Hf", "Hf", "Hf"], "nearest_dopant_A": 2.4}], "effective_polar_frequency_per_cm": 242, "ions'_part_of_the_permittivity_33": {"linear": 14.2, "between fields of ±1 MV/cm": 14.2}}}, "monoclinic (P2₁/c)": {"orientation": "It has its long axis (when stress-free) along the film's normal and its twofold axis in the film's plane.", "mean_static_permittivity": {"r²SCAN+rVV10": 17.8, "r²SCAN": 18.3, "PBEsol": 18.7, "LDA": 17.8}, "static_permittivity_normal_to_the_film": {"r²SCAN+rVV10": 15.6, "r²SCAN": 16.0, "PBEsol": 16.2, "LDA": 15.4}, "static_permittivity's_principal_values": {"r²SCAN+rVV10": [15.1, 18.7, 19.7], "r²SCAN": [15.4, 19.4, 20.1], "PBEsol": [15.7, 19.7, 20.7], "LDA": [15.0, 18.6, 19.8]}, "mean_optical_permittivity": {"r²SCAN+rVV10": 4.71, "r²SCAN": 4.68, "PBEsol": 5.11, "LDA": 5.12}, "gap_eV": {"r²SCAN+rVV10": 4.2, "r²SCAN": 4.26, "PBEsol": 3.68, "LDA": 3.67, "HSE06": 5.35}, "lattice_constants_A": {"r²SCAN+rVV10": [5.139, 4.926, 5.345], "r²SCAN": [5.158, 4.937, 5.372], "PBEsol": [5.131, 4.923, 5.352], "LDA": [5.082, 4.886, 5.303]}, "what_explains_them_in_r²SCAN+rVV10": {"angles_deg": [97.7, 90.2, 90.0], "volume_per_cation_site_A3": 33.52, "density_g_per_cm3": 8.039, "by_element": {"Ga": {"coordination": 5.3, "bond_A": 1.984, "bader_charge_e": 2.0, "mean_born_charge_e": 3.5, "shift_against_O_pm_per_MV_per_cm": 0.81}, "Hf": {"coordination": 6.6, "bond_A": 2.108, "bader_charge_e": 2.71, "mean_born_charge_e": 5.15, "shift_against_O_pm_per_MV_per_cm": 0.4}, "Zr": {"coordination": 6.5, "bond_A": 2.115, "bader_charge_e": 2.67, "mean_born_charge_e": 5.24, "shift_against_O_pm_per_MV_per_cm": 0.43}, "O": {"coordination": 3.3, "bond_A": 2.104, "bader_charge_e": -1.35, "mean_born_charge_e": -2.58}}, "mean_stress_in_the_plane_GPa": -8.5, "vacancies'_and_guest_anions'_sites": [{"what": "anion vacancy", "bonded_sites": ["Ga", "Hf", "Zr"], "nearest_dopant_A": 2.0}], "effective_polar_frequency_per_cm": 358, "ions'_part_of_the_permittivity_33": {"linear": 11.1, "between fields of ±1 MV/cm": 11.1}}}}, "changes": {"from": "Hf0.5Zr0.5O2 with Ga on 6.25% of the cation sites and compensating vacancies on 1.56% of the O sites, as a (001) film at 0% biaxial strain", "the polar phase's static permittivity normal to the film": {"r²SCAN+rVV10": -0.8, "r²SCAN": -1.0, "PBEsol": -0.1, "LDA": -0.7, "methods_agree_on_the_sign": "too close to tell"}, "the polar phase's e33, in C/m²": {"r²SCAN+rVV10": 0.76, "r²SCAN": 0.77, "PBEsol": 0.83, "LDA": 0.67, "methods_agree_on_the_sign": "yes"}, "the polar phase's d33 with its plane clamped, in pm/V": {"r²SCAN+rVV10": 2.01, "r²SCAN": 2.06, "PBEsol": 2.28, "LDA": 1.8, "methods_agree_on_the_sign": "yes"}, "the monoclinic phase's static permittivity normal to the film, with its long axis (when stress-free) along the film's normal and its twofold axis in the film's plane": {"r²SCAN+rVV10": -0.3, "r²SCAN": -0.1, "PBEsol": -0.3, "LDA": -0.3, "methods_agree_on_the_sign": "too close to tell"}}, "r²SCAN+rVV10_structure_of_the_polar_phase": {"cell_A": [[10.277, 0.0, 0.0], [0.0, 9.853, 0.0], [-0.061, -0.041, 10.249]], "fractional_positions": {"Ga": "0.0006 0.9918 0.9924; 0.7772 0.5050 0.7323", "Hf": "0.9834 0.9909 0.4982; 0.0149 0.7655 0.2421; 0.9856 0.4920 0.4982; 0.0064 0.2572 0.7523; 0.7333 0.7588 0.4998; 0.7354 0.2660 0.5112; 0.5179 0.7517 0.7496; 0.5170 0.7531 0.2488; 0.4773 0.4889 0.0039; 0.4844 0.4900 0.5053; 0.5115 0.2612 0.7519; 0.2685 0.9889 0.2512; 0.2349 0.7595 0.0014; 0.2328 0.7599 0.4995; 0.2283 0.2537 0.0005", "Zr": "0.0146 0.7599 0.7503; 0.9800 0.4910 0.9963; 0.0168 0.2550 0.2505; 0.7670 0.9899 0.7529; 0.7557 0.9904 0.2554; 0.7392 0.7537 0.9912; 0.7675 0.4895 0.2538; 0.7302 0.2712 0.9855; 0.4896 0.9874 0.0032; 0.4846 0.9911 0.5040; 0.5205 0.2592 0.2568; 0.2664 0.9888 0.7543; 0.2609 0.4910 0.7509; 0.2648 0.4891 0.2529; 0.2330 0.2585 0.5038", "O": "0.8690 0.8522 0.8672; 0.8819 0.8558 0.6191; 0.8652 0.8511 0.3685; 0.8875 0.8981 0.1121; 0.9338 0.5908 0.8159; 0.8166 0.5896 0.5625; 0.9382 0.5895 0.3151; 0.8176 0.5918 0.0778; 0.8551 0.3691 0.8635; 0.8844 0.3592 0.6232; 0.8692 0.3524 0.3756; 0.8776 0.3411 0.1183; 0.9168 0.1050 0.8602; 0.8224 0.0964 0.5831; 0.9284 0.0890 0.3204; 0.6187 0.8903 0.8737; 0.6323 0.8965 0.6254; 0.6169 0.8940 0.3747; 0.6395 0.8812 0.1255; 0.6847 0.6491 0.8145; 0.5645 0.6640 0.5663; 0.6840 0.6588 0.3212; 0.5647 0.6569 0.0673; 0.6007 0.3831 0.8876; 0.6358 0.4033 0.6393; 0.6202 0.3967 0.3831; 0.6287 0.3945 0.1286; 0.6754 0.1563 0.8211; 0.5665 0.1657 0.5732; 0.6855 0.1598 0.3367; 0.6149 0.1328 0.0908; 0.3707 0.8505 0.8774; 0.3813 0.8509 0.6268; 0.3684 0.8516 0.3751; 0.3875 0.8531 0.1254; 0.4323 0.5853 0.8201; 0.3147 0.5877 0.5665; 0.4355 0.5845 0.3198; 0.3102 0.5867 0.0715; 0.3568 0.3525 0.8759; 0.3811 0.3549 0.6269; 0.3708 0.3509 0.3784; 0.3820 0.3471 0.1260; 0.4319 0.0911 0.8282; 0.3180 0.0890 0.5739; 0.4373 0.0867 0.3201; 0.3269 0.0917 0.0730; 0.1167 0.8999 0.8805; 0.1317 0.8980 0.6245; 0.1164 0.8972 0.3746; 0.1425 0.8899 0.1285; 0.1842 0.6638 0.8212; 0.0674 0.6616 0.5682; 0.1821 0.6637 0.3160; 0.0591 0.6661 0.0636; 0.1096 0.3907 0.8744; 0.1286 0.3948 0.6258; 0.1197 0.3955 0.3756; 0.1292 0.3923 0.1233; 0.1761 0.1578 0.8202; 0.0646 0.1584 0.5745; 0.1841 0.1577 0.3235; 0.0653 0.1474 0.0752"}}, "notes_on_the_results": {"doubts": ["In r²SCAN+rVV10, r²SCAN and PBEsol the tetragonal cell has distorted with the cell's own period, and only 38 to 53% of the Hf and Zr that could have eight bonds keep them. That can halve its permittivity. The other methods are in a less distorted form."]}, "run_times": ["one phase's search with PET-MAD, and its r²SCAN+rVV10 relaxations in our DFT code, 3 runs (95 atoms): 739 to 1,021 s each on 4 vCPUs (AMD EPYC).", "one phase's search with PET-MAD, and its r²SCAN+rVV10 relaxations in our DFT code, 3 runs (95 atoms): 730 to 1,269 s each on 8 vCPUs (AMD EPYC).", "one phase's r²SCAN+rVV10 relaxations in our DFT code as a clamped film, with starts and steps from PET-MAD, 3 runs (95 atoms): 195 to 617 s each on 8 vCPUs (AMD EPYC).", "r²SCAN+rVV10 relaxations and responses to fields and strains, for 3 phases, in our DFT code (95 atoms): 4,118 s on 16 vCPUs (AMD EPYC).", "the phases relaxed again in r²SCAN, in our DFT code, with steps from PET-MAD (95 atoms): 469 s on 8 vCPUs (AMD EPYC).", "r²SCAN relaxations and responses to fields and strains, for 3 phases, in our DFT code (95 atoms): 1,864 s on 16 vCPUs (AMD EPYC).", "the phases relaxed again in PBEsol, in our DFT code, with steps from PET-MAD (95 atoms): 160 s on 8 vCPUs (AMD EPYC).", "PBEsol relaxations and responses to fields and strains, for 3 phases, in our DFT code (95 atoms): 957 s on 16 vCPUs (AMD EPYC).", "the phases relaxed again in LDA, in our DFT code, with steps from PET-MAD (95 atoms): 230 s on 8 vCPUs (AMD EPYC).", "LDA relaxations and responses to fields and strains, for 3 phases, in our DFT code (95 atoms): 1,194 s on 16 vCPUs (AMD EPYC).", "HSE06 single points in our DFT code, with a search for lower electronic states (95 atoms): 28 s on one H200."]}